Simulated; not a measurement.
{"formula": "CuGaS0.5Se1.5", "space_group": "I-42d", "property": "random alloy", "of": {"alloy": "CuGa(S1-xSex)2", "x": 0.75}, "method": {"name": "r²SCAN on a special quasirandom cell of 96 atoms, at 0 K and without the entropy of mixing; the gap is HSE06's without spin–orbit coupling, self-consistent on one k-point, plus what a dense mesh adds in the end members, and with degenerate band edges averaged", "program": "The DFT code, and icet 4.0 for the arrangement", "known_error": "In our tests on 14 alloys of tetrahedral semiconductors, the gap (with spin–orbit coupling, where that was calculated) was on average 0.2 eV narrower than the measured one (mostly at low temperature); outside the nitrides the bowing was on average 0.1 eV off, and usually too small; and six alloys' interaction parameters lay on average 0.03 eV from those fitted to phase diagrams, usually above."}, "notes": ["The gap with spin–orbit coupling is HSE06's, less the 0.02 eV that the coupling takes from the end members' gaps in r²SCAN, in proportion.", "The distances are means over each shared site's 4 nearest atoms.", "The formation energy is relative to fcc Cu, α-Ga, trigonal Se and orthorhombic S₈."], "structure": {"cell": {"a": 5.535, "c": 10.949}, "sites": [["Cu", "4a", 0, 0, 0], ["Ga", "4b", 0, 0, 0.5], [{"S": 0.25, "Se": 0.75}, "8d", 0.2472, 0.25, 0.125]], "relaxed_in": "r²SCAN", "starting_structure": "one between the relaxed CuGaS2 and CuGaSe2, both begun in the structure of CuGaS2, which is a measured one from the Crystallography Open Database"}, "values": {"band_gap_eV": 1.52, "band_gap_with_spin_orbit_eV": 1.5, "gap_type": "direct", "valence_top_at": "Γ", "conduction_bottom_at": "Γ", "bowing_at_this_x_eV": 0.15, "end_members_gaps_in_this_structure_eV": {"CuGaS2": 2.15, "CuGaSe2": 1.35}, "mixing_energy_meV_per_atom": 5.6, "interaction_parameter_eV_per_shared_site": 0.06, "formation_energy_eV_per_atom": -0.604, "density_g_per_cm3": 5.3, "volume_Å3_per_atom": 20.96, "volume_above_vegards_law_percent": 0.0, "mean_nearest_neighbour_distances_Å": {"Cu–S": 2.29, "Cu–Se": 2.41, "Ga–S": 2.32, "Ga–Se": 2.42}}, "measured": ["Measured on undoped CuGaS0.5Se1.5 (alloy, I-42d): optical gap 1.67 eV (absorption)."], "ground_state": {"method": "r²SCAN", "program": "dft", "energy_above_hull_meV_per_atom": 6}, "notes_on_the_results": {"notes": ["The structure is the supercell's average, in CuGaS2's symmetry, and the atoms lie up to 0.21 Å from its sites. A learned potential took the relaxation's first steps, and DFT finished it.", "Another structure of this formula, one from OQMD in space group C2, lies 1 meV per atom below the crystal, which counts as a tie, and has nearly the same volume."]}, "run_times": {"this_property": ["r²SCAN single point, 7 runs (8 atoms): from 7 s to 15 s (both of those: 75 k-points, spin-polarised) on 4 vCPUs, summing to 83 s.", "r²SCAN relaxation, 2 runs (8 atoms): 6 s (75 k-points, 4 steps) and 14 s (5×5×5 k-mesh, 5 steps) on 4 vCPUs (AMD EPYC).", "r²SCAN relaxation (96 atoms, 2×2×2 k-mesh, 4 steps): 2.6 min on 16 vCPUs (AMD EPYC).", "r²SCAN single point with band energies, 6 runs (8 atoms): from 4 s (75 k-points, bands at 3 k-points) to 24 s (147 k-points, bands at 90 k-points) on 4 vCPUs (AMD EPYC), summing to 65 s.", "r²SCAN single point with band energies (96 atoms, 1 k-point, bands at 1 k-point): 28 s on 16 vCPUs (AMD EPYC).", "The learned potential PET-MAD, first guess at the structure, which DFT may not use (8 atoms): 12 s on 4 vCPUs (AMD EPYC).", "The learned potential PET-MAD, relaxations of the shaken end members, with the choice of their supercell (96 atoms): 60 s on 4 vCPUs (AMD EPYC).", "HSE06 single point with band energies, 4 runs (8 atoms, bands at 1 k-point): from 22 s (12 k-points) to 44 s (5×5×5 k-mesh) on 16 vCPUs (AMD EPYC), summing to 2.0 min.", "icet and the learned potential PET-MAD, search for a special quasirandom structure, and its relaxation to start DFT from (96 atoms): 42 s on 4 vCPUs (AMD EPYC).", "r²SCAN+SOC single point with band energies, 2 runs (8 atoms, 12 k-points, bands at 1 k-point): 14 to 19 s each on 4 vCPUs (AMD EPYC).", "HSE06 single point with unfolded bands (96 atoms, 1 k-point, bands at 1 k-point): 21 min on 32 vCPUs (AMD EPYC).", "Together these used 13 vCPU-hours.", "Its runs, timed or not, include those on its pure end members."]}}